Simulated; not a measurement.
{"formula": "CaIrGaAl", "space_group": "C2/m", "property": "optical response and colour of a metal", "method": {"name": "r²SCAN", "program": "dft", "known_error": "In our tests on 21 metals, its reflectance near 633 nm missed the measured one by 4 percentage points in the median, but by 19 to 28 in copper, TiN and AuAl₂, and in an earlier test by 38 in VN."}, "notes": ["The spectrum is that of independent particles, without local fields or spin–orbit coupling. The free electrons' damping isn't calculated, but taken as 0.1 eV. The transitions between bands are smeared by 0.1 eV, and their lifetimes, which would smooth peaks and dips, are left out.", "A reflectance is a flat surface's at normal incidence, and the colour is that of its mirror reflection in daylight. They and ε are means over polarisations. The film is free-standing and has that mean ε, and the sunlight is AM1.5G. The sphere is far smaller than the wavelength, and a value for a range is a mean over photon energy.", "The lowest plasmon is taken as the first energy at which ε₁ rises through zero with an ε₂ under 2, or under 5 if that zero is sharp. The strongest peak of energy loss can lie far higher. Over 8 eV ε₁ often grazes zero, so the plasmon can be many eV wide, and another zero could have counted. Its energy hasn't been tested against measurement."], "structure": {"cell": {"a": 10.598, "b": 4.167, "c": 7.135, "beta": 90.69}, "sites": [["Ca", "4i", 0.0593, 0, 0.256], ["Ir", "4i", 0.2157, 0, 0.7489], ["Ga", "4i", 0.3406, 0, 0.4447], ["Al", "4i", 0.3264, 0, 0.0605]], "relaxed_in": "r²SCAN", "starting_structure": "a calculated one from the Open Quantum Materials Database"}, "values": {"unscreened_plasma_energy_of_free_electrons_eV": 4.58, "least_unscreened_plasma_energy_over_polarisations_eV": 2.44, "polarisation_of_plasmon_and_onset": "in the direction in which the crystal conducts best", "lowest_plasmon_eV": 14.78, "interband_onset_eV": null, "reflectance_percent": {"450 nm": 44, "550 nm": 51, "633 nm": 59, "650 nm": 60}, "permittivity_at_633_nm": {"ε1": -7.9, "ε2": 12}, "interband_ε2": {"0.5 eV": 56, "0.75 eV": 32, "1 eV": 26, "1.25 eV": 23, "1.5 eV": 20, "2 eV": 10, "3 eV": 9.1, "5 eV": 4.8}, "plasmonic_quality_−ε1/ε2_at_633_nm": 0.68, "colour_CIELAB": {"L*": 77, "a*": 4, "b*": 9, "C*": 10}, "sunlight_absorbed_by_an_opaque_piece_percent": 41, "daylight_through_a_10_nm_film_percent": 42, "width_of_hyperbolic_range_eV": 0.0, "absorption_of_a_small_sphere_in_water_um2_per_um3": {"400 to 700 nm": 23, "700 to 1350 nm": 6.0}, "mean_interband_ε2_from_800_to_2500_nm": 28}, "ground_state": {"method": "r²SCAN", "program": "dft", "energy_above_hull_meV_per_atom": 64, "magnetic_order": "none"}, "notes_on_the_results": {"notes": ["The free electrons' plasma energy is 4.58 eV (5.4 along b, 5.2 along c and 2.4 along a). The plasmon is given for light polarised in the direction in which the crystal conducts best. That polarisation's ε₁ first rises through zero at 4.75 eV, but with an ε₂ of 4.2 that is too damped to count as a plasmon. With such a loss a zero counts only if its width is under a fifth of its energy, and this one's width is 1.37 eV. The lowest zero that is sharp, or has little loss, is the plasmon at 14.78 eV.", "Up to 8 eV, the mean ε₂ of the transitions between bands has a local peak of 5.9 at 7.2 eV. For light polarised in the direction in which the crystal conducts best, the ε₂ of the transitions between bands is already over 1 at 0.3 eV, the lowest energy that is looked at, so no onset is given. A clear window, in which it stays under 1 just above the plasmon, is looked for only where the plasmon lies under 5 eV.", "At 633 nm, by axis, ε is −17 + 13i along b, −9.0 + 12i along c and 1.9 + 9.3i along a. Depending on the polarisation, the reflectance runs from 38 to 76%, a contrast of 38 points.", "The absorption of a small sphere of it in water has no strong, clear peak between 0.5 and 5 eV, but rises to 69 μm² per μm³ by 5 eV. The sphere's plasmon needs ε₁ near −3.5 and a small ε₂.", "From 1.76 eV to 3.63 eV, ε₁ is negative for one polarisation and positive for another, and that is the widest of several such stretches. But to count as hyperbolic it has to be larger in size than ε₂ in both, and no such range is 0.05 eV wide. Within that stretch it comes nearest at 2.40 eV, where ε is −6.0 + 7.7i along b and 5.7 + 9.4i along a."]}, "run_times": {"this_property": ["r²SCAN single point with independent-particle optics (8 atoms, 384 k-points, 111 bands, k·p interpolation between the k-points): 2.1 min on 4 vCPUs (AMD EPYC)."]}}